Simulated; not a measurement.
{"formula": "CaAsI", "space_group": "P2_1/m", "property": "band gap", "method": {"name": "HSE06, without phonons or spin–orbit coupling, but for the values that name the coupling", "program": "dft", "known_error": "In our tests HSE06 closed several narrow gaps, of up to 0.3 eV, and an optical one of 0.75 eV. A zero can also be false where the real crystal has a lower symmetry."}, "notes": ["The calculation keeps the crystal's symmetry, so it could miss a gap that needs orbitals or charges to order, or atoms to pair.", "The change that spin–orbit coupling makes to the gap is from HSE06 made self-consistent with it.", "A gap that the coupling opens usually lies between inverted bands."], "caution": "The crystal's structure or ground state is in some doubt; see the notes after the results.", "structure": {"cell": {"a": 4.082, "b": 3.962, "c": 10.727, "beta": 91.37}, "sites": [["Ca", "2e", 0.2299, 0.25, 0.2153], ["As", "2e", 0.7009, 0.25, 0.0046], ["I", "2e", 0.2595, 0.25, 0.6469]], "relaxed_in": "r²SCAN+rVV10", "starting_structure": "a calculated one from the Alexandria database"}, "values": {"band_gap_eV": 0.0, "band_gap_with_spin_orbit_eV": 0.09}, "ground_state": {"method": "r²SCAN+rVV10", "program": "dft", "energy_above_hull_meV_per_atom": 13, "band_gap_eV": 0.0, "band_gap_with_spin_orbit_eV": 0.0, "magnetic_order": "none"}, "notes_on_the_results": {"notes": ["The bands touch, cross or nearly do, so any gap is under 0.05 eV.", "The band edges aren't followed once the gap has closed, so how far the bands overlap or have crossed is unknown.", "The remaining notes are on the crystal's structure and ground state.", "The ground state's bands, in r²SCAN+rVV10, touch or overlap only slightly, and that functional can close a real gap."]}, "run_times": {"this_property": ["HSE06 single point with band energies (6 atoms, 96 k-points, bands at 5 k-points): 15 s on 16 vCPUs (AMD EPYC).", "HSE06+SOC single point with band energies, 4 runs (6 atoms, 96 k-points): from 2.9 min (bands at 15 k-points) to 7.8 min (bands at 2 k-points) on 16 vCPUs, summing to 19 min.", "Together these used 5.1 vCPU-hours."]}}